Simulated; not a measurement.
{"series": "Crystals in I4/mmm with 2 Ru, 1 Sr and 2 X in the primitive cell: Hall coefficients", "what_changes": "the element X, and at times its site or the structure's type", "about": "These values are gathered from the members' own records, and the series may have further members that aren't given here. A pair of members is compared in the methods that have both. The methods disagree on it if two put it in opposite orders, each by more than any stated margin, and it's otherwise too close to tell if one is within that margin. Signs are counted likewise. A percentage is null where the mean size is within the margin. Agreement between methods doesn't show that they're right.", "quantities": [{"quantity": "the mean weak-field Hall coefficient at 295 K, for equal mean free paths, in 1e-10 m³/C", "methods_and_checks": ["Plane-wave PAW DFT, on perfect crystals at zero pressure, some of which may really be disordered, or stable only at another pressure or temperature. The main method is r²SCAN. Every method takes the main one's 0 K lattice. The transport is semiclassical, and the scattering isn't calculated: all states are assumed to have equal paths. The mean is a third of the Hall tensor's trace, and is negative for electrons. Our Hall coefficients missed their lab check, which was fixed beforehand for equal paths. In 15 nonmagnetic compounds at room temperature, two of them silicides and none an aluminide, the main method's differed from the measured ones by a median 59%, with one sign wrong, and 5 of 14 elements' signs were wrong too. For equal times the compounds' differed by 57%, with no sign wrong. With the phonons' own scattering they differed by 39%, with no sign wrong, in the 14 that gave a value. Most of the measurements are of films or were read off figures, and three doubtful ones were left out. Other studies of three of our worst misses, which we looked for only afterwards, differ from those used by up to tenfold and lie nearer to ours, so these figures may overstate our errors up to twofold."], "members": [{"member": "SrRu2P2 (I4/mmm)", "r²SCAN": 1.79, "PBEsol": 1.48, "LAK": 2.09, "HSE06": 0.89, "r²SCAN with spin–orbit coupling": 1.78}, {"member": "SrRu2Ge2 (I4/mmm)", "note": "The mean Hall coefficient's sign depends on the scattering: r²SCAN's for equal paths is the opposite of that for equal times, and so may be wrong.", "r²SCAN": -3.84, "PBEsol": -3.53, "LAK": -3.52, "HSE06": -2.31, "r²SCAN with spin–orbit coupling": -4.54}, {"member": "SrRu2As2 (I4/mmm)", "note": "The mean Hall coefficient's sign depends on the scattering: r²SCAN's for equal paths is the opposite of that for equal times, and so may be wrong. In r²SCAN its bands' parts of the mean Hall coefficient for equal paths nearly cancel, so unequal scattering could change even its sign.", "r²SCAN": 1.16, "PBEsol": 0.805, "LAK": 1.38, "HSE06": -0.73, "r²SCAN with spin–orbit coupling": 1.07}], "agreement": {"margin": 0.05, "all methods": {"on_each_member's_sign": {"agree": 2, "disagree": 1}, "on_each_pair's_order": {"agree": 3, "disagree": 0}}, "PBEsol against r²SCAN": {"on_each_member's_sign": {"agree": 3, "disagree": 0}, "on_each_pair's_order": {"agree": 3, "disagree": 0}, "mean_difference": -0.118, "mean_absolute_difference_as_percent_of_the_mean_size": 14.4, "mean_absolute_difference_in_changes_between_members_as_percent_of_their_mean_size": 11.8}, "LAK against r²SCAN": {"on_each_member's_sign": {"agree": 3, "disagree": 0}, "on_each_pair's_order": {"agree": 3, "disagree": 0}, "mean_difference": 0.28, "mean_absolute_difference_as_percent_of_the_mean_size": 12.4, "mean_absolute_difference_in_changes_between_members_as_percent_of_their_mean_size": 1.8}, "HSE06 against r²SCAN": {"on_each_member's_sign": {"agree": 2, "disagree": 1}, "on_each_pair's_order": {"agree": 3, "disagree": 0}, "mean_difference": -0.42, "mean_absolute_difference_as_percent_of_the_mean_size": 63.6, "mean_absolute_difference_in_changes_between_members_as_percent_of_their_mean_size": 60.7}, "r²SCAN with spin–orbit coupling against r²SCAN": {"on_each_member's_sign": {"agree": 3, "disagree": 0}, "on_each_pair's_order": {"agree": 3, "disagree": 0}, "mean_difference": -0.267, "mean_absolute_difference_as_percent_of_the_mean_size": 11.8, "mean_absolute_difference_in_changes_between_members_as_percent_of_their_mean_size": 12.3}}}, {"quantity": "the mean weak-field Hall coefficient at 295 K, for equal relaxation times, in 1e-10 m³/C", "methods_and_checks": ["Plane-wave PAW DFT, on perfect crystals at zero pressure, some of which may really be disordered, or stable only at another pressure or temperature. The main method is r²SCAN. Every method takes the main one's 0 K lattice. The transport is semiclassical, and the scattering isn't calculated: all states are assumed to have equal times. The mean is a third of the Hall tensor's trace, and is negative for electrons. Our Hall coefficients missed their lab check, which was fixed beforehand for equal paths. In 15 nonmagnetic compounds at room temperature, two of them silicides and none an aluminide, the main method's differed from the measured ones by a median 59%, with one sign wrong, and 5 of 14 elements' signs were wrong too. For equal times the compounds' differed by 57%, with no sign wrong. With the phonons' own scattering they differed by 39%, with no sign wrong, in the 14 that gave a value. Most of the measurements are of films or were read off figures, and three doubtful ones were left out. Other studies of three of our worst misses, which we looked for only afterwards, differ from those used by up to tenfold and lie nearer to ours, so these figures may overstate our errors up to twofold."], "members": [{"member": "SrRu2P2 (I4/mmm)", "r²SCAN": 0.71, "PBEsol": 0.565, "LAK": 0.933, "HSE06": -0.119, "r²SCAN with spin–orbit coupling": 0.672}, {"member": "SrRu2Ge2 (I4/mmm)", "note": "The mean Hall coefficient's sign depends on the scattering: r²SCAN's for equal paths is the opposite of that for equal times, and so may be wrong.", "r²SCAN": 0.069, "PBEsol": 0.802, "LAK": 0.305, "HSE06": -0.972, "r²SCAN with spin–orbit coupling": -0.247}, {"member": "SrRu2As2 (I4/mmm)", "note": "The mean Hall coefficient's sign depends on the scattering: r²SCAN's for equal paths is the opposite of that for equal times, and so may be wrong. In r²SCAN its bands' parts of the mean Hall coefficient for equal paths nearly cancel, so unequal scattering could change even its sign.", "r²SCAN": -0.233, "PBEsol": -0.375, "LAK": 0.084, "HSE06": -1.23, "r²SCAN with spin–orbit coupling": -0.444}], "agreement": {"margin": 0.05, "all methods": {"on_each_member's_sign": {"agree": 0, "disagree": 3}, "on_each_pair's_order": {"agree": 2, "disagree": 1}}, "PBEsol against r²SCAN": {"on_each_member's_sign": {"agree": 3, "disagree": 0}, "on_each_pair's_order": {"agree": 2, "disagree": 1}, "mean_difference": 0.149, "mean_absolute_difference_as_percent_of_the_mean_size": 100.8, "mean_absolute_difference_in_changes_between_members_as_percent_of_their_mean_size": 93.1}, "LAK against r²SCAN": {"on_each_member's_sign": {"agree": 2, "disagree": 1}, "on_each_pair's_order": {"agree": 3, "disagree": 0}, "mean_difference": 0.259, "mean_absolute_difference_as_percent_of_the_mean_size": 76.7, "mean_absolute_difference_in_changes_between_members_as_percent_of_their_mean_size": 10.0}, "HSE06 against r²SCAN": {"on_each_member's_sign": {"agree": 1, "disagree": 2}, "on_each_pair's_order": {"agree": 3, "disagree": 0}, "mean_difference": -0.956, "mean_absolute_difference_as_percent_of_the_mean_size": 283.3, "mean_absolute_difference_in_changes_between_members_as_percent_of_their_mean_size": 22.5}, "r²SCAN with spin–orbit coupling against r²SCAN": {"on_each_member's_sign": {"agree": 2, "disagree": 1}, "on_each_pair's_order": {"agree": 3, "disagree": 0}, "mean_difference": -0.188, "mean_absolute_difference_as_percent_of_the_mean_size": 55.8, "mean_absolute_difference_in_changes_between_members_as_percent_of_their_mean_size": 29.5}}}, {"quantity": "the transverse magnetoresistance at 295 K, in 10 T and for a path of 10 nm, in %", "methods_and_checks": ["Plane-wave PAW DFT, on perfect crystals at zero pressure, some of which may really be disordered, or stable only at another pressure or temperature. The main method is r²SCAN. Every method takes the main one's 0 K lattice. The transport is semiclassical, and the scattering isn't calculated: all states are assumed to have equal paths. It's a mean over three axes at right angles, and has no lab check."], "members": [{"member": "SrRu2P2 (I4/mmm)", "r²SCAN": 0.36, "PBEsol": 0.36, "LAK": 0.35, "HSE06": 0.38, "r²SCAN with spin–orbit coupling": 0.34}, {"member": "SrRu2Ge2 (I4/mmm)", "r²SCAN": 1.2, "PBEsol": 1.3, "LAK": 1.0, "HSE06": 1.0, "r²SCAN with spin–orbit coupling": 1.1}, {"member": "SrRu2As2 (I4/mmm)", "r²SCAN": 0.46, "PBEsol": 0.47, "LAK": 0.45, "HSE06": 0.36, "r²SCAN with spin–orbit coupling": 0.42}], "agreement": {"margin": 0.01, "all methods": {"on_each_member's_sign": {"agree": 3, "disagree": 0}, "on_each_pair's_order": {"agree": 2, "disagree": 1}}, "PBEsol against r²SCAN": {"on_each_member's_sign": {"agree": 3, "disagree": 0}, "on_each_pair's_order": {"agree": 3, "disagree": 0}, "mean_difference": 0.0367, "mean_absolute_difference_as_percent_of_the_mean_size": 5.4, "mean_absolute_difference_in_changes_between_members_as_percent_of_their_mean_size": 11.9}, "LAK against r²SCAN": {"on_each_member's_sign": {"agree": 3, "disagree": 0}, "on_each_pair's_order": {"agree": 3, "disagree": 0}, "mean_difference": -0.0733, "mean_absolute_difference_as_percent_of_the_mean_size": 10.9, "mean_absolute_difference_in_changes_between_members_as_percent_of_their_mean_size": 22.6}, "HSE06 against r²SCAN": {"on_each_member's_sign": {"agree": 3, "disagree": 0}, "on_each_pair's_order": {"agree": 2, "disagree": 1}, "mean_difference": -0.0933, "mean_absolute_difference_as_percent_of_the_mean_size": 15.8, "mean_absolute_difference_in_changes_between_members_as_percent_of_their_mean_size": 26.2}, "r²SCAN with spin–orbit coupling against r²SCAN": {"on_each_member's_sign": {"agree": 3, "disagree": 0}, "on_each_pair's_order": {"agree": 3, "disagree": 0}, "mean_difference": -0.0533, "mean_absolute_difference_as_percent_of_the_mean_size": 7.9, "mean_absolute_difference_in_changes_between_members_as_percent_of_their_mean_size": 9.5}}}]}